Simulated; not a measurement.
{"formula": "NpO2", "space_group": "Fm-3m", "property": "magnetic ordering temperature, exchange couplings and magnons", "method": {"name": "r²SCAN+U (U = 1 eV on Np) fit to collinear orders' energies, with a classical Monte Carlo", "program": "The DFT code and UppASD 6.0.2", "known_error": "Our tests had too few crystals with such spins to give its error."}, "notes": ["The couplings are from the energies of collinear orders, with the relaxed crystal held. 14 runs were made, in cells of up to 12 atoms. The k-meshes have 54 to 108 points.", "The Curie–Weiss temperature is much rougher than an ordering temperature, and can have the wrong sign where couplings compete.", "With the same couplings, quantum spins S would have mean-field and Curie–Weiss temperatures (S + 1)/S times as large as these classical ones.", "With a U the couplings and magnons may still be too strong. Classical spins order too low, which can hide that in the temperature.", "The remaining notes are on the crystal's structure and ground state.", "The ground state's moments on neptunium are the spins alone, without the orbital moments that spin–orbit coupling brings. The real moments on neptunium, and their order, may be quite different, or they may vanish.", "r²SCAN+U can choose the wrong magnetic order, or give one to a crystal that really has none."], "caution": "Some of these results are doubtful; see the notes after them.", "structure": {"cell": {"a": 5.439}, "sites": [["Np", "4a", 0, 0, 0], ["O", "8c", 0.25, 0.25, 0.25]], "relaxed_in": "r²SCAN+U (U = 1 eV on Np)", "starting_structure": "a measured one from the Crystallography Open Database"}, "values": {"curie_temperature_K": null}, "ground_state": {"method": "r²SCAN+U", "program": "dft", "energy_above_hull_meV_per_atom": 0, "magnetic_order": "ferromagnetic"}, "notes_on_the_results": {"notes": ["Because of the f moments of Np, none of the figures below is given as a value.", "They are fitted to E = −Σ J e·e over pairs of unit vectors, so a positive J favours parallel spins. There are 4 couplings, out to 7.7 Å, which take in those of longer bonds. The fit misses the energies by 0.01 meV per spin, where those energies span 7.6 meV per spin. The spins are Np 3.0 μB, by the orders' net moments. Spin–orbit coupling is left out, and the functional describes the f moments of Np badly, so what follows may be far from the truth.", "The chief couplings in meV, each with the first atom's number of such neighbours: Np–Np +0.94 (12 at 3.85 Å), −0.04 (6 at 5.44 Å), +0.01 (24 at 6.66 Å), +0.02 (12 at 7.69 Å).", "All of one atom's couplings add up to: Np +11.4 meV.", "In the model this order is stable against every small turn, so no spiral, canting or other order lies lower.", "In a classical Monte Carlo (UppASD) it orders at 36 K, against 44 K in mean field. The Curie–Weiss temperature is +44 K.", "Magnons, by UppASD's linear spin-wave theory without anisotropy: their band is 10 meV wide, and the stiffness D of ħω = Dq² is 20 meV Å². That is an exchange stiffness A of 0.59 pJ/m."]}, "run_times": {"this_property": ["r²SCAN+U single point, 14 runs (spin-polarised): from 10 s (6 atoms, 108 k-points) to 28 s (12 atoms, 72 k-points) on 4 vCPUs (AMD EPYC), summing to 4.2 min.", "UppASD, classical Heisenberg Monte Carlo temperature scan with the model's ground state and spin waves (1 spin and 27 couplings per cell, supercells of some thousands of spins): 23 s on 16 vCPUs (Intel Xeon).", "Together these used 23 vCPU-minutes."]}}